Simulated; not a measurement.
{"formula": "GaAl2N3", "space_group": "Cm", "property": "Seebeck coefficient against doping and temperature", "of": {"carriers": "electrons"}, "method": {"name": "Boltzmann equation at a constant relaxation time, on HSE06's bands with spin–orbit coupling, as our own script fitted them to its levels and r²SCAN's", "program": "The DFT code and BoltzTraP2 26.3.1"}, "notes": ["BoltzTraP2 interpolated the bands from 244 k-points that symmetry leaves distinct, and misses further points near the edges by about 1 meV.", "Each mass is that of one parabolic band with as many electrons and the same conductivity or Seebeck coefficient.", "The values without an axis are for grains of all orientations side by side. In so low a symmetry the axes are the conductivity's principal ones, which are found anew at each doping and temperature.", "While one sign of carrier conducts, the coefficient depends on how the relaxation time changes with energy, and not on its length. The second set of values has scattering in proportion to the density of states, which in doped crystals missed measurements by more, nearly always falling short, and sometimes had the wrong sign.", "The highest power factor is sought among the dopings of 10¹⁷ to 10²¹ per cm³ that give the coefficient the carriers' own sign, and leave the Fermi level within 0.5 eV of the gap.", "Doping only moves the Fermi level in the static crystal's bands, which is crude at 10²¹ per cm³. Phonon drag and polarons are left out, and whether the crystal can be so doped or so heated isn't calculated.", "The remaining notes are on the crystal's structure and ground state.", "The gap in r²SCAN is typically 20 to 30% too narrow, by our tests."], "caution": "Some of these results are doubtful; see the notes after them.", "values": {"net_doping_per_cm3": [1e+18, 1e+19, 1e+20, 1e+21], "seebeck_coefficient_microvolt_per_K": {"300 K": [-329, -148, -40, null], "600 K": [-419, -227, -78, null], "900 K": [-472, -278, -111, null]}, "seebeck_coefficient_with_scattering_by_density_of_states_microvolt_per_K": {"300 K": [-280, -110, -22, null], "600 K": [-369, -181, -46, null], "900 K": [-421, -228, -70, null]}, "seebeck_coefficient_by_axis_microvolt_per_K": {"best conducting": {"300 K": [-329, -148, -40, null], "600 K": [-419, -227, -78, null], "900 K": [-473, -278, -111, null]}, "second": {"300 K": [-329, -148, -40, null], "600 K": [-419, -227, -78, null], "900 K": [-473, -278, -111, null]}, "third": {"300 K": [-329, -148, -40, null], "600 K": [-418, -227, -77, null], "900 K": [-472, -278, -110, null]}}, "conductivity_over_relaxation_time_1e18_per_ohm_m_s": {"300 K": [0.1, 0.98, 8.9, null], "600 K": [0.096, 0.95, 8.8, null], "900 K": [0.093, 0.92, 8.6, null]}, "conductivity_over_relaxation_time_by_axis_1e18_per_ohm_m_s": {"best conducting": {"300 K": [0.1, 1.0, 9.2, null], "600 K": [0.099, 0.98, 9.0, null], "900 K": [0.096, 0.95, 8.9, null]}, "second": {"300 K": [0.1, 0.99, 8.9, null], "600 K": [0.097, 0.96, 8.8, null], "900 K": [0.093, 0.92, 8.6, null]}, "third": {"300 K": [0.096, 0.95, 8.6, null], "600 K": [0.093, 0.92, 8.4, null], "900 K": [0.09, 0.89, 8.2, null]}}, "fermi_level_above_the_conduction_band_bottom_eV": {"300 K": [-0.03, 0.05, 0.27, null], "600 K": [-0.12, 0.01, 0.26, null], "900 K": [-0.23, -0.04, 0.24, null]}, "conductivity_mass_in_electron_masses": {"300 K": [0.28, 0.29, 0.32, null], "600 K": [0.29, 0.3, 0.32, null], "900 K": [0.3, 0.31, 0.33, null]}, "seebeck_mass_in_electron_masses": {"300 K": [0.28, 0.28, 0.29, null], "600 K": [0.28, 0.28, 0.29, null], "900 K": [0.28, 0.28, 0.29, null]}, "highest_power_factor_over_relaxation_time_1e10_W_per_m_K2_s": {"300 K": 2.2, "600 K": 6.0, "900 K": 11}, "doping_at_that_power_factor_per_cm3": {"300 K": 1e+19, "600 K": 4e+19, "900 K": 7e+19}, "seebeck_coefficient_at_that_power_factor_microvolt_per_K": {"300 K": -130, "600 K": -135, "900 K": -134}, "gap_of_these_bands_eV": 4.68}, "structure": {"cell": {"a": 11.475, "b": 3.131, "c": 7.414, "beta": 104.81}, "sites": [["Ga", "2a", 0, 0, 0], ["Ga", "2a", 0.3325, 0, 0.6641], ["Al", "2a", 0.0556, 0, 0.6086], ["Al", "2a", 0.3866, 0, 0.2773], ["Al", "2a", 0.6655, 0, 0.3325], ["Al", "2a", 0.7208, 0, 0.945], ["N", "2a", 0.1281, 0, 0.8691], ["N", "2a", 0.1785, 0, 0.4785], ["N", "2a", 0.4621, 0, 0.5367], ["N", "2a", 0.5144, 0, 0.1574], ["N", "2a", 0.7913, 0, 0.2067], ["N", "2a", 0.8451, 0, 0.8202]], "relaxed_in": "r²SCAN", "starting_structure": "a calculated one from the Materials Project"}, "ground_state": {"method": "r²SCAN", "program": "dft", "energy_above_hull_meV_per_atom": 6, "magnetic_order": "none"}, "notes_on_the_results": {"notes": ["The bands are r²SCAN's, corrected by a fit to HSE06's own levels at 60 k-points. Near the edges the fit misses a point that is left out of it by about 1 meV, on average.", "The bands have a gap of 4.68 eV, against a gap of 3.88 eV in r²SCAN with spin–orbit coupling.", "Within 0.3 eV of their bottom, the conduction bands have minima at Γ (one valley).", "A null Seebeck coefficient at one doping is where the Fermi level would lie over 0.5 eV beyond the gap, which wasn't calculated."], "on_the_method": {"known_error": "In our only tests with gaps over 1 eV in r²SCAN, on three oxides and TiCoSb, whose gaps reach 2.2 eV, it fell short of all 14 measured coefficients, typically by a third."}}, "run_times": {"this_property": ["r²SCAN+SOC single point with band energies, 4 runs (12 atoms, 81 k-points): from 10 s (bands at 33 k-points) to 28 s (bands at 104 k-points) on 16 vCPUs (AMD EPYC), summing to 68 s.", "Gaussian-process model of a hybrid's correction to the bands, 3 runs: 2 to 3 s each on 4 vCPUs (AMD EPYC), summing to 7 s.", "HSE06+SOC single point with band energies, 2 runs (12 atoms, 48 k-points, light settings): 80 s (bands at 23 k-points) and 1.9 min (bands at 18 k-points) on 16 vCPUs (AMD EPYC).", "BoltzTraP2, band interpolation and Boltzmann transport (12 atoms, 18 bands, 244 irreducible k-points): 12 s on 4 vCPUs (AMD EPYC).", "BoltzTraP2, band interpolation and search for valleys (12 atoms, 18 bands, 244 irreducible k-points): 6 s on 4 vCPUs (AMD EPYC).", "Together these used 72 vCPU-minutes."]}}